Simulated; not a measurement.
{"formula": "GaAlO3", "space_group": "Pna2_1", "property": "point defect", "of": {"defect": "Mg on Ga's site", "site": ["Ga", "4a", 0.1848, 0.8421, 0.1862]}, "method": {"name": "HSE06 supercell at one k-point, with the atoms held where r²SCAN left them after a search in PBEsol, and corrected for its size", "program": "VASP 6.6.1, with our DFT code for the band gap and the permittivities, and pydefect 0.10.1 for the correction", "known_error": "Only two deep acceptors' levels were checked, which were 0.06 and 0.13 eV deeper than measured; it binds localised holes less deeply than our study in r²SCAN, by up to 2 eV in the widest gaps."}, "notes": ["Charges from +1 to −1 were calculated, in a supercell of 80 atoms whose images lie 9.8 Å apart. There, at one mean-value k-point, away from Γ, VASP relaxed eleven defect structures with PBEsol, and then, with r²SCAN, the best at each charge that the defect held. A relaxation stops, often at its first step in the second functional, once it is predicted to gain under 4 meV more in the first or 8 meV in the second, and that gain is counted. One that runs out of steps may have up to 50 meV left. The size correction (after Kumagai and Oba) uses a static permittivity of 13.6 to 15.5 by axis. Of two sites it is on the one that is lowest at a charge of −1, by 0.18 eV in PBEsol. Its other charges were started only there, and on another site its levels may differ.", "Only the nearest neighbours are listed, so longer bonds may be left out.", "The remaining notes are on the crystal's structure and ground state.", "The gap in r²SCAN is typically 20 to 30% too narrow, by our tests."], "caution": "Some of these results are doubtful; see the notes after them.", "values": {"host_band_gap_eV": 5.28, "stable_charges": [0, -1], "further_charges_may_be_stable": true, "transition_levels": [{"charges": "0/-1", "above_valence_band_eV": 1.03, "below_conduction_band_eV": 4.25}]}, "structure": {"cell": {"a": 4.94, "b": 8.513, "c": 9.063}, "sites": [["Ga", "4a", 0.1811, 0.1495, 0], ["Ga", "4a", 0.1848, 0.8421, 0.1862], ["Al", "4a", 0.1787, 0.4659, 0.2016], ["Al", "4a", 0.1888, 0.1576, 0.4093], ["O", "4a", 0.0175, 0.6793, 0.0592], ["O", "4a", 0.0301, 0.3359, 0.0597], ["O", "4a", 0.0372, 0.0126, 0.5605], ["O", "4a", 0.1491, 0.8308, 0.8223], ["O", "4a", 0.1511, 0.5073, 0.7909], ["O", "4a", 0.1685, 0.155, 0.7954]], "relaxed_in": "r²SCAN", "starting_structure": "a calculated one from the Materials Project"}, "ground_state": {"method": "r²SCAN", "program": "our DFT code", "energy_above_hull_meV_per_atom": 30, "magnetic_order": "none"}, "notes_on_the_results": {"notes": ["VASP then ran HSE06 on two of the defect's structures and on the perfect cell, with the atoms held. Those are the states that were stable in r²SCAN or might become so, and the hybrid hasn't tested any other charge. The valence-band top is the perfect cell's highest level, moved by r²SCAN's step from its k-point to the true top, and the gap of 5.3 eV is HSE06's by our DFT code.", "As the Fermi level rises through the gap, the defect's charge goes from 0 to −1. (0/−1) lies 1.03 eV above the valence-band top and 4.25 eV below the conduction-band bottom. No positive state was found to be stable in the gap (but no starting structure put a second hole into the first one's distortion).", "Counting from the valence-band top, the study from r²SCAN's energies, in the same gap, has (0/−1) at 1.77 eV. That study's energy at a charge of 0 isn't plain r²SCAN's, whose self-interaction tends to spread a carrier. The trapped hole's energy is taken from its orbital, as calculated in the same structure without that carrier.", "At a charge of −1, it has 6 O at 1.94 to 2.07 Å, where Ga had 6 O at 1.88 to 2.01 Å. At a charge of 0, with one unpaired electron and 77% of the atoms' spin on one O, it has 6 O at 2.01 to 2.06 Å, where Ga had 6 O at 1.88 to 2.01 Å.", "With self-interaction taken out, the study in r²SCAN traps a hole 1.77 eV from the valence-band top, at a charge of 0. Methods can differ by half an eV or more on such a carrier, even on one structure.", "HSE06 often makes so wide a gap too narrow, by a few tenths of an eV or, in the widest, by over 2 eV, so levels may lie further from one edge or both than is given, and one just inside the true gap may be missed.", "Another form of this crystal is 3 meV per atom lower, so this one may be unstable to a distortion that this supercell can't hold."]}, "run_times": {"this_property": ["Our DFT code, r²SCAN single point (40 atoms, 24 k-points): 20 s on 4 vCPUs (AMD EPYC).", "Our DFT code, HSE06 single point with band energies (40 atoms, 16 k-points, bands at 1 k-point): 2.2 min on 16 vCPUs (AMD EPYC).", "Our DFT code, r²SCAN single point with band energies (40 atoms, 54 k-points, bands at 4 k-points): 14 s on 16 vCPUs (AMD EPYC).", "Our DFT code, r²SCAN DFPT Γ-point phonons, permittivity and Born charges with their ground state (40 atoms, 24 k-points, further k-points of its own for the field's response): 2.5 min on 16 vCPUs (AMD EPYC).", "pydefect, finite-size charge corrections, 19 runs: 2 to 3 s each on 4 vCPUs (AMD EPYC), summing to 50 s.", "Its runs, timed or not, include those on the perfect crystal, and the semilocal search for the defect's structures."]}}